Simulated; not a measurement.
{"formula": "Sr2ZnP2", "space_group": "Cmc2_1", "property": "effective masses", "method": {"name": "r²SCAN+rVV10 without spin–orbit coupling or phonons, as the bare bands' conductivity masses, averaged over each edge's carriers at 300 K", "program": "The DFT code and BoltzTraP2 26.3.1", "known_error": "In our tests against HSE06 with spin–orbit coupling, r²SCAN's mean masses were 8% off for the electrons of 12 semiconductors and 13% off for the holes of nine, which were mostly too light."}, "notes": ["A carrier's mass is the harmonic mean over directions.", "The distance to the next band is the least at one k-point, among the states within 0.1 eV of the edge.", "Coordinates of k are in the reciprocal axes of the conventional cell.", "The remaining notes are on the crystal's structure and ground state.", "The gap in r²SCAN+rVV10 is typically 20 to 30% too narrow, by our tests."], "structure": {"cell": {"a": 4.197, "b": 16.093, "c": 7.395}, "sites": [["Sr", "4a", 0, 0.0348, 0], ["Sr", "4a", 0, 0.2064, 0.3281], ["Zn", "4a", 0, 0.4054, 0.1412], ["P", "4a", 0, 0.165, 0.7215], ["P", "4a", 0, 0.4385, 0.7982]], "relaxed_in": "r²SCAN+rVV10", "starting_structure": "a calculated one from the Alexandria database"}, "values": {"electron_mass_mₑ": 0.37, "electron_masses_by_direction_mₑ": {"along a": 0.17, "along c": 0.65, "along b": 1.3}, "electron_density_of_states_mass_mₑ": 0.57, "effective_density_of_conduction_states_at_300_K_per_cm3": 1.1e+19, "conduction_bottom_at": "zone-boundary point k = (0, 1, 0)", "distance_to_the_next_conduction_band_eV": 0.52, "hole_mass_mₑ": 0.48, "hole_masses_by_direction_mₑ": {"along a": 0.23, "along b": 0.97, "along c": 1.3}, "hole_density_of_states_mass_mₑ": 0.61, "effective_density_of_valence_states_at_300_K_per_cm3": 1.2e+19, "valence_top_at": "Γ", "distance_to_the_next_valence_band_eV": 0.14}, "ground_state": {"method": "r²SCAN+rVV10", "program": "dft", "energy_above_hull_meV_per_atom": 0, "magnetic_order": "none"}, "run_times": {"this_property": ["r²SCAN+rVV10 single point with band energies (10 atoms, 48 k-points, bands at 51 k-points): 24 s on 4 vCPUs (Intel Xeon).", "r²SCAN+rVV10 single point with band energies, 5 runs (10 atoms, 48 k-points): from 11 s (bands at 153 k-points) to 15 s (bands at 320 k-points) on 16 vCPUs (AMD EPYC), summing to 61 s.", "BoltzTraP2, band interpolation and Boltzmann transport (10 atoms, 5 bands, 668 irreducible k-points): 21 s on 4 vCPUs (AMD EPYC).", "Together these used 19 vCPU-minutes."]}}